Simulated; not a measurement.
{"reaction": "Si(SiH3)F3 → Si(SiH3)F2 + F", "what": "Loss of F from trifluoro(silyl)silane as a radical, in the gas", "ligands": {"SiH3": "silyl"}, "about": "Each species is calculated as one uncharged molecule in vacuum, in its lowest form found, whatever its form in a real solid, liquid or vapour. Molecules are chosen to fill series, and some have never been made.", "series": ["Loss of X from Si(SiH3)X3 as a radical, in the gas", "Loss of F from SiF3Z as a radical, in the gas"], "method": {"program": "The DFT code, in Gaussian basis sets, with all electrons and scalar relativity (X2C).", "structures": "Shapes, conformers and spins were searched with the learned potential OrbMol-v2. The lowest few of each spin were then relaxed in PBE0-D3(BJ), which also gave the harmonic vibrations. That used x2c-TZVPPall on C and H, and the energies' basis on other atoms.", "energies": "Single points on those structures, each with a search for lower electronic states, in x2c-TZVPPall (quadruple zeta from K on) with added diffuse functions, and with no counterpoise correction. Open shells are unrestricted, and so is a singlet where that lowers it. Each species has the spin that is lowest in ωB97M-V, which is the main method. ωB97M(2) is a double hybrid.", "CCSD(T)": "On restricted Hartree–Fock orbitals, in x2c-TZVPPall, plus MP2's change on going to x2c-QZVPPall with added diffuse functions. Hf to Hg instead have cc-pwCVTZ-PP and cc-pwCVQZ-PP, with core potentials. The valence is correlated, with any shells just under it, and the rest is frozen. It isn't extrapolated to a complete basis.", "thermal_terms": "An ideal gas at 1 bar, of rigid rotors with PBE0-D3(BJ)'s unscaled harmonic vibrations. The entropy of modes under about 100 cm⁻¹ is damped by Grimme's formula. Only one conformer counts, so entropies and free energies of floppy molecules are rough. All the methods share these terms, and the spin–orbit shift.", "charges_and_bond_orders": "Intrinsic charges and spin populations come from the DFT code's own form of intrinsic atomic orbitals, and bond orders are Wiberg–Mayer indices in similar orbitals.", "spin_orbit_coupling": "Only degenerate radicals' first-order lowering is counted, from their PBE0 orbitals, or for a free atom from the DFT code's built-in PBE atom."}, "check_against_measurements": "On 36 measured main-group bond enthalpies (nearly all to H, halogens or alkyls, and none of them to Ga or In), ωB97M-V is off by a mean of 10 kJ/mol (3.1%), and passes the marks that were set beforehand. Its changes between like molecules are 18% off, and 40 of the 40 clear ones have the right sign. The other methods' mean errors are PBE0-D3(BJ) 4.7% on 39, r²SCAN-D4 5.4% on 39, ωB97M(2) 3.3%, CCSD(T) 3.3% on 38. Cases that the two ωB97M functionals were probably fitted to don't count for those.", "check_of_the_search": "Of 139 random reactions that were searched again, with 2.5 times the effort and other random starts, 0 of 263 species and 2 of 32 saddles came out over 4 kJ/mol lower. The largest fall in a barrier was 41 kJ/mol (13%). The reaction enthalpies moved by a mean of 0.1 kJ/mol (0.04%). That leaves out 1 whose repeat hadn't ended.", "products_less_reactants": {"enthalpy_at_298_K_kJ_per_mol": {"ωB97M-V": 662.4, "PBE0-D3(BJ)": 637.1, "r²SCAN-D4": 648.4, "ωB97M(2)": 661.5, "CCSD(T)": 668.6}, "agreement": "The 5 values agree on its sign. They span 31 kJ/mol, or 5% of ωB97M-V's.", "its_parts_kJ_per_mol": {"ωB97M-V electronic energy": 670.4, "spin–orbit shift": -1.7, "PBE0-D3(BJ) zero-point energy": -10.8, "heating to 298 K": 4.4}, "PBE0-D3(BJ)_entropy_at_298_K_J_per_mol_K": 156, "ωB97M-V_Gibbs_energy_at_1_bar_kJ_per_mol": {"298 K": 616, "500 K": 584, "700 K": 552}, "D3(BJ)_dispersion's_part_of_PBE0's_value_kJ_per_mol": 1.3}, "the_broken_bond_in_PBE0-D3(BJ)": {"ligand": "F", "distances_Å": {"Si–F": 1.582}, "bond_order": 0.68, "relaxed_force_constant_N_per_m": 555, "ligand's_intrinsic_charge_e": -0.55, "ligand's_Bader_charge_e": -0.85, "electronic_energy_to_part_the_unrelaxed_fragments_kJ_per_mol": 648, "their_relaxation_afterwards_kJ_per_mol": {"the rest": -4, "the ligand": 0}}, "ceilings_on_the_rate": {"method": "A rough ceiling, as no path was searched: the equilibrium constant, times the rate at which the two products would rejoin if every collision of hard spheres 5 Å across did so, and at most kT/h. A barrier to rejoining, a change of spin or the need to line up makes the real rate lower, perhaps by powers of ten. It's the forward rate alone, in the high-pressure limit, so a small molecule at a reactor's pressure can be far slower, and a surface far faster. The rates aren't checked against measurements, and an error of 10 kJ/mol changes one 8-fold at 300 °C. The methods share their entropies, whose error can be tenfold too, and isn't in the spread.", "200 °C": {"log10_of_the_rate_per_s": {"ωB97M-V": -55.0, "PBE0-D3(BJ)": -52.2, "r²SCAN-D4": -53.4, "ωB97M(2)": -54.9, "CCSD(T)": -55.6}, "spread_across_methods_in_powers_of_ten": 3.5, "in_ωB97M-V": {"set_by": "the products' parting", "ΔH_kJ_per_mol": 663, "log10_of_the_prefactor_of_exp(−ΔH/RT)_per_s": 18.3}}, "300 °C": {"log10_of_the_rate_per_s": {"ωB97M-V": -42.2, "PBE0-D3(BJ)": -39.9, "r²SCAN-D4": -40.9, "ωB97M(2)": -42.1, "CCSD(T)": -42.8}, "spread_across_methods_in_powers_of_ten": 2.9, "in_ωB97M-V": {"set_by": "the products' parting", "ΔH_kJ_per_mol": 664, "log10_of_the_prefactor_of_exp(−ΔH/RT)_per_s": 18.3}}, "400 °C": {"log10_of_the_rate_per_s": {"ωB97M-V": -33.3, "PBE0-D3(BJ)": -31.3, "r²SCAN-D4": -32.2, "ωB97M(2)": -33.2, "CCSD(T)": -33.7}, "spread_across_methods_in_powers_of_ten": 2.4, "in_ωB97M-V": {"set_by": "the products' parting", "ΔH_kJ_per_mol": 664, "log10_of_the_prefactor_of_exp(−ΔH/RT)_per_s": 18.3}}}, "species": [{"species": "Si(SiH3)F3", "name": "trifluoro(silyl)silane", "formula": "H3F3Si2", "spin": "singlet", "starts_relaxed": {"by the learned potential": 16, "by DFT, until clearly higher": 4}, "in_PBE0-D3(BJ)": {"bonds_to_the_centre": [{"ligand": "SiH3", "count": 1, "distances_Å": {"Si–Si": 2.328}, "bond_order": 0.92, "relaxed_force_constant_N_per_m": 181, "ligand's_intrinsic_charge_e": -0.03}, {"ligand": "F", "count": 3, "distances_Å": {"Si–F": 1.582}, "bond_order": 0.68, "relaxed_force_constant_N_per_m": 555, "ligand's_intrinsic_charge_e": -0.55}], "angles_degrees": {"F–Si–F": [107], "F–Si–Si": [112]}, "centre's_charge_e": {"intrinsic": 1.68, "Bader": 2.04}, "dipole_moment_D": 2.15, "highest_filled_level_eV": -9.4, "orbital_gap_eV": 8.98, "zero_point_energy_kJ_per_mol": 89.8, "entropy_at_298_K_J_per_mol_K": 339, "strongest_harmonic_infrared_bands_[cm⁻¹,km/mol]": [[300, 68], [497, 63], [816, 350], [958, 385], [2245, 126]], "atoms_Å": "Si 0.000 0.000 0.000; Si 0.575 -0.750 -2.127; H -0.577 -1.490 -2.696; H 1.754 -1.642 -2.013; H 0.900 0.424 -2.973; F -1.255 0.962 -0.033; F -0.362 -1.197 0.969; F 1.180 0.804 0.681"}}, {"species": "Si(SiH3)F2", "name": "difluoro(silyl)silicon", "formula": "H3F2Si2", "spin": "doublet", "⟨S²⟩_in_ωB97M-V": 0.752, "starts_relaxed": {"by the learned potential": 24, "by DFT, until clearly higher": 3}, "in_PBE0-D3(BJ)": {"bonds_to_the_centre": [{"ligand": "SiH3", "count": 1, "distances_Å": {"Si–Si": 2.371}, "bond_order": 0.94, "relaxed_force_constant_N_per_m": 137, "ligand's_intrinsic_charge_e": 0.0}, {"ligand": "F", "count": 2, "distances_Å": {"Si–F": 1.601}, "bond_order": 0.71, "relaxed_force_constant_N_per_m": 499, "ligand's_intrinsic_charge_e": -0.55}], "angles_degrees": {"F–Si–F": [106], "F–Si–Si": [109]}, "centre's_charge_e": {"intrinsic": 1.1, "Bader": 1.5}, "centre's_intrinsic_spin_population": 0.75, "dipole_moment_D": 1.77, "highest_filled_level_eV": -6.41, "orbital_gap_eV": 3.57, "zero_point_energy_kJ_per_mol": 79.1, "entropy_at_298_K_J_per_mol_K": 336, "strongest_harmonic_infrared_bands_[cm⁻¹,km/mol]": [[818, 317], [895, 90], [930, 129], [2209, 48], [2237, 126]], "atoms_Å": "Si 0.000 0.000 0.000; Si 1.862 1.325 -0.632; H 2.756 0.465 -1.447; H 2.554 1.733 0.615; H 1.448 2.522 -1.409; F -0.806 -0.435 -1.313; F -1.018 0.895 0.852"}}, {"species": "F", "name": "fluorine atom", "formula": "F", "smiles": "[F]", "spin": "doublet", "⟨S²⟩_in_ωB97M-V": 0.752}], "run_times": ["search over shapes, conformers and spins, with the learned potential OrbMol-v2, 2 runs (7 to 8 atoms): 16 s each on 4 vCPUs (AMD EPYC).", "PBE0-D3(BJ) relaxations and vibrations, in the DFT code, 3 runs (1 to 8 atoms): 4 to 126 s each on 4 vCPUs (AMD EPYC).", "single points in four functionals, with PBE0's charges and bond orders, in the DFT code, 3 runs (1 to 8 atoms): 3 to 44 s each on 4 vCPUs (AMD EPYC).", "CCSD(T) in a triple-zeta basis, and MP2 in a quadruple-zeta one, in the DFT code, 2 runs (7 to 8 atoms): 29 to 49 s each on 8 vCPUs (AMD EPYC).", "CCSD(T) in a triple-zeta basis, and MP2 in a quadruple-zeta one, in the DFT code (1 atoms): 4 s on 4 vCPUs (AMD EPYC).", "PBE0-D3(BJ) single points of the two unrelaxed fragments, in the DFT code (7 atoms): 7 s on 4 vCPUs (AMD EPYC)."]}